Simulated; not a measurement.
{"formula": "ZnGaAlSe4", "space_group": "I-4", "property": "spin–orbit splittings at the band edges", "method": {"name": "r²SCAN with spin–orbit coupling", "program": "dft", "known_error": "In our tests on 11 semiconductors with no atom heavier than tellurium, r²SCAN's split-off energies were typically 5% under the measured ones (in Carrier and Wei, arXiv:cond-mat/0403409), while its gaps are usually too narrow, and its spin splittings have had only one test against measurement (Sakano et al., arXiv:1205.3005)."}, "notes": ["The bands, and so the gap, were made self-consistent with spin–orbit coupling, with no atom moved.", "The remaining notes are on the crystal's structure and ground state.", "The gap in r²SCAN is typically 20 to 30% too narrow, by our tests."], "structure": {"cell": {"a": 5.573, "c": 10.901}, "sites": [["Zn", "2a", 0, 0, 0], ["Ga", "2b", 0, 0, 0.5], ["Al", "2c", 0, 0.5, 0.25], ["Se", "8g", 0.2385, 0.2542, 0.6327]], "relaxed_in": "r²SCAN", "starting_structure": "a calculated one, made by putting other elements into a structure from the Materials Project or the Crystallography Open Database and relaxing it with the learned potential PET-OMat"}, "values": {"r²SCAN_gap_without_the_coupling_eV": 2.26, "r²SCAN_gap_with_the_coupling_eV": 2.14, "valence_top_at": "Γ", "conduction_bottom_at": "Γ", "valence_split_off_energy_eV": 0.38, "valence_spin_splitting_meV": 0, "valence_spin_splitting_coefficient_α_eV_Å": "under 0.05", "conduction_spin_splitting_meV": 0, "conduction_spin_splitting_coefficient_α_eV_Å": 0.06}, "ground_state": {"method": "r²SCAN", "program": "dft", "energy_above_hull_meV_per_atom": 2, "magnetic_order": "none"}, "notes_on_the_results": {"notes": ["Without the coupling, the valence edge at Γ has three levels within 86 meV. With it, the second pair of levels there lies 56 meV lower than the first, and the third 411 meV lower. That fits one threefold level which the crystal field has split, with a split-off energy of 375 meV, though the levels' orbitals weren't examined.", "Without the coupling, the conduction edge isn't a threefold level that lies clear of the other bands, so it gets no split-off energy.", "Spins at the valence edge: the band's two branches lie within 1 meV of each other. Near Γ they have no splitting that is linear in k, or one with a coefficient under 0.05 eV Å. The fit gives about 0.013, which is too small to be resolved here.", "Spins at the conduction edge: the band's two branches lie within 1 meV of each other. Near Γ they part by 2αk, with a linear coefficient α of 0.06 eV Å across [0 0 1] and next to nothing along it. The spins turn the opposite way to k as k goes round the point, in Dresselhaus's pattern. Their component along any one axis makes up at most 50% of their squared length, with each direction of k weighted by its splitting squared. Rashba's pattern makes up 0% of the spins' squared length, with the same weights."]}, "run_times": {"this_property": ["r²SCAN+SOC single point with band energies (7 atoms, 4×4×4 k-mesh, with a search for the band edges over many further k-points): 19 s on 16 vCPUs (AMD EPYC)."]}}